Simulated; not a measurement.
{"formula": "FeAl2O4", "space_group": "P1", "property": "relaxed structure and formation energy", "method": {"name": "r²SCAN+U (U = 2.5 eV on Fe)", "program": "dft", "known_error": "On oxides and halides with a U in our tests, it missed measured formation enthalpies by 0.03 eV per atom and volumes by 1% on average. Its competing phases and elements may have used any of our builds. Put on one zero, their energies agreed within 0.13 meV per atom in nine of ten, but about one magnetic run in fifty ended in another state."}, "notes": ["A learned potential took the relaxation's first steps, and DFT finished it. No distortion of lower symmetry was looked for, except any that an order of spins or orbitals brings, so the crystal may be unstable against one.", "The hull is built from a list of measured and predicted phases of these elements, in the same method. Most of those were relaxed by a learned potential and then loosely by DFT, which in a few left the potential's cell as it was.", "The energies of the metals with a U, and of O₂, F₂ and Cl₂, each have a shift that is fitted to measured formation enthalpies.", "A label such as Fe1 counts that element's sites, in the structure's order.", "The formation energy is relative to Fe's fitted energy, fcc Al and O₂'s fitted energy.", "In our tests on oxides, the gap in r²SCAN with a U missed measured ones by 0.5 eV on average, and was about as often too wide as too narrow.", "r²SCAN+U can choose the wrong magnetic order, or give one to a crystal that really has none.", "With a U, an order of the d orbitals can distort a crystal far more than it really does."], "caution": "Some of these results are doubtful; see the notes after them.", "values": {"formation_energy_eV_per_atom": -2.846, "energy_above_hull_meV_per_atom": 14, "band_gap_eV": 2.44, "gap_is_direct": false, "least_direct_gap_eV": 2.59, "density_g_per_cm3": 4.26, "volume_Å3_per_atom": 9.69, "magnetic_order": "ferrimagnetic", "kind_of_order_is_decided_in_this_method": true, "net_moment_μB_per_formula_unit": 0.0, "dimensions_of_bonding": 3, "is_polar": true, "nearest_neighbours_Å": {"Al–O": 1.81, "Fe–O": 1.96}, "neighbours": {"Fe1, Fe3, Fe4 and Fe5": "4 O at 1.96 to 2.04 Å [FeO₄ tetrahedron, angles 103 to 116°]", "Fe2": "4 O (1 at 1.96 and 3 at 1.98 Å) [FeO₄ tetrahedron]", "Fe6": "6 O at 2.02 to 2.18 Å [FeO₆ octahedron, angles 80 to 99°]", "Al1, Al2, Al3, Al5, Al6, Al7, Al8, Al9, Al10, Al11 and Al12": "6 O at 1.86 to 2.07 Å [AlO₆ octahedron, uneven bonds, angles 81 to 100°]", "Al4": "4 O (2 at 1.81, 1 at 1.82 and 1 at 1.83 Å) [AlO₄ tetrahedron, angles 105 to 113°]", "O1, O2, O3, O4, O5, O8, O9, O12, O13, O14, O15, O16, O17, O18, O19, O22 and O24": "3 Al at 1.81 to 1.99 Å and 1 Fe at 1.96 to 2.18 Å", "O6, O20 and O21": "2 Al at 1.86 to 1.89 Å and 2 Fe at 1.96 to 2.09 Å", "O7": "4 Al (1 at 1.83 and 3 at 2.05 to 2.07 Å)", "O10, O11 and O23": "3 Al at 1.89 to 1.91 Å and 1 Fe at 1.99 to 2.04 Å"}, "shortest_distances_of_other_pairs_Å": {"Al–Al": 2.83, "Fe–Al": 2.86, "Fe–Fe": 3.36}, "lowest_mixture_of_other_formulas": [{"formula": "Fe9Al15O32", "space_group": "C2/m", "share_of_atoms": 0.842, "formation_energy_eV_per_atom": -2.78, "structure_is_from": "the Materials Project"}, {"formula": "Al2O3", "space_group": "R-3c", "share_of_atoms": 0.15, "formation_energy_eV_per_atom": -3.397, "structure_is_from": "the Materials Project"}, {"formula": "Fe", "share_of_atoms": 0.007}], "energy_above_that_mixture_meV_per_atom": 6}, "measured": ["Measured on FeAl2O4 (cubic, Fd-3m): density 4.3 g/cm³ (298 K).", "Measured on FeAl2O4 (cubic, Fd-3m): density 4.35 g/cm³ (theoretical (full) density).", "Measured on FeAl2O4 (hercynite, Fd-3m): density 4.258 g/cm³ (298 K, X-ray cell volume).", "Measured on FeAl2O4 (Fd-3m): formation enthalpy -470 kcal/mol, or -2.91 eV/atom (298 K).", "Measured on FeAl2O4 (Fd-3m): formation enthalpy -1995 kJ/mol, or -2.954 eV/atom (298 K, Barin's thermochemical tables).", "Measured on FeAl2O4 (hercynite, Fd-3m): formation enthalpy -1966.5 kJ/mol (298 K).", "Measured on Al2FeO4 (Fd-3m): volume 9.69 Å³/atom (diffraction)."], "structure": {"cell": {"a": 5.738, "b": 5.761, "c": 14.173, "alpha": 89.38, "beta": 89.8, "gamma": 60.26}, "sites": [["Fe", "1a", 0, 0, 0], ["Fe", "1a", 0.001, 0.9976, 0.7512], ["Fe", "1a", 0.3277, 0.339, 0.0809], ["Fe", "1a", 0.6615, 0.6647, 0.4165], ["Fe", "1a", 0.6655, 0.6631, 0.6617], ["Fe", "1a", 0.9966, 0.0022, 0.3777], ["Al", "1a", 0.0015, 0.4973, 0.8738], ["Al", "1a", 0.1607, 0.1625, 0.5442], ["Al", "1a", 0.1613, 0.6684, 0.5428], ["Al", "1a", 0.3279, 0.3374, 0.3297], ["Al", "1a", 0.332, 0.8359, 0.2053], ["Al", "1a", 0.3328, 0.331, 0.7081], ["Al", "1a", 0.5014, 0.497, 0.8732], ["Al", "1a", 0.5019, 0.9967, 0.8728], ["Al", "1a", 0.6643, 0.6685, 0.0388], ["Al", "1a", 0.6662, 0.1633, 0.5433], ["Al", "1a", 0.824, 0.3433, 0.2064], ["Al", "1a", 0.8253, 0.8378, 0.2057], ["O", "1a", 0.0441, 0.4732, 0.6199], ["O", "1a", 0.1585, 0.1678, 0.2818], ["O", "1a", 0.1603, 0.6715, 0.2791], ["O", "1a", 0.1863, 0.1861, 0.7975], ["O", "1a", 0.1896, 0.6209, 0.7959], ["O", "1a", 0.3075, 0.8459, 0.4761], ["O", "1a", 0.3288, 0.3356, 0.459], ["O", "1a", 0.3357, 0.3273, 0.9419], ["O", "1a", 0.3736, 0.8088, 0.9509], ["O", "1a", 0.472, 0.0455, 0.6199], ["O", "1a", 0.4734, 0.4744, 0.619], ["O", "1a", 0.5148, 0.5281, 0.1276], ["O", "1a", 0.5172, 0.9604, 0.1256], ["O", "1a", 0.6256, 0.1872, 0.7968], ["O", "1a", 0.6608, 0.17, 0.2791], ["O", "1a", 0.661, 0.6721, 0.275], ["O", "1a", 0.6695, 0.6641, 0.8053], ["O", "1a", 0.8123, 0.3735, 0.9535], ["O", "1a", 0.8163, 0.8095, 0.9513], ["O", "1a", 0.8419, 0.31, 0.476], ["O", "1a", 0.843, 0.8488, 0.4715], ["O", "1a", 0.952, 0.5278, 0.1279], ["O", "1a", 0.9939, 0.0089, 0.1439], ["O", "1a", 0.9957, 0.9927, 0.6133]], "relaxed_in": "r²SCAN+U (U = 2.5 eV on Fe)", "before_relaxation": {"source": "a calculated one from the Materials Project", "space_group": "P3m1", "cell": {"a": 5.825, "c": 14.317}, "sites": [["Fe", "1a", 0, 0, 0], ["Fe", "1a", 0, 0, 0.2491], ["Fe", "1a", 0, 0, 0.6235], ["Fe", "1b", "1/3", "2/3", 0.338], ["Fe", "1b", "1/3", "2/3", 0.5824], ["Fe", "1c", "2/3", "1/3", 0.9178], ["Al", "1b", "1/3", "2/3", 0.9611], ["Al", "1c", "2/3", "1/3", 0.2922], ["Al", "1c", "2/3", "1/3", 0.6704], ["Al", "3d", 0.1695, 0.8305, 0.7942], ["Al", "3d", 0.4976, 0.5024, 0.127], ["Al", "3d", 0.8367, 0.1633, 0.4574], ["O", "1a", 0, 0, 0.3874], ["O", "1a", 0, 0, 0.8553], ["O", "1b", "1/3", "2/3", 0.1945], ["O", "1b", "1/3", "2/3", 0.7245], ["O", "1c", "2/3", "1/3", 0.0577], ["O", "1c", "2/3", "1/3", 0.5417], ["O", "3d", 0.156, 0.844, 0.5248], ["O", "3d", 0.189, 0.811, 0.0484], ["O", "3d", 0.4787, 0.5213, 0.8723], ["O", "3d", 0.5239, 0.4761, 0.3804], ["O", "3d", 0.8124, 0.1876, 0.2027], ["O", "3d", 0.8342, 0.1658, 0.7198]]}}, "notes_on_the_results": {"notes": ["The crystal's structure is within 0.1 Å of space group Cm.", "The crystal's relaxation began in space group P3m1 with 42 atoms in the primitive cell, and didn't keep that symmetry.", "Through their 4 O, Fe1 to Fe3 and Fe5 each share corners with 12 Al. Through its 4 O, Fe4 shares corners with 3 Fe (Fe–O–Fe 112 to 116°) and 9 Al. Through its 6 O, Fe6 shares edges with 6 Al, and corners with 3 Fe (Fe–O–Fe 112 to 116°) and 3 Al. Through its 4 to 6 O, each Al shares edges with 0 to 1 Fe and 0 to 6 Al, and corners with 3 to 6 Fe and 0 to 9 Al (Al–O–Al 125 to 127°).", "The crystal lies 14 meV per atom above another structure of this formula, one from the Materials Project in space group I4_1/amd. That structure has a formation energy of −2.860 eV per atom and 9.7 Å³ per atom, and is listed with 14 atoms in its primitive cell. On its own mesh of k-points, that structure's gap is 2.8 eV in r²SCAN+U (a full calculation may find another magnetic order, and a gap that differs by about 1 eV).", "The lowest calculated mixture of competing phases rests on the fitted energy of Fe, with which that metal's compounds are usually off by 0.1 eV for each of its atoms, and seldom by over 0.3. Alloys and other metal-rich compounds of Fe are left out in r²SCAN+U, and one of them might lower the mixture.", "Its opposed Fe moments are equal, as in an antiferromagnet, and it counts as ferrimagnetic only because no symmetry relates their sites.", "Occupations of the d shells' natural orbitals, out of 1 for each spin, with U = 2.5 eV on Fe: Fe1, majority 1.00 × 2, 0.99 × 3 and minority 0.99, 0.09 × 2, 0.06, 0.04; Fe2, majority 1.00 × 2, 0.99 × 3 and minority 0.99, 0.09 × 2, 0.07, 0.04; Fe6, majority 1.00 × 2, 0.99 × 3 and minority 0.98, 0.15, 0.10, 0.04, 0.03; Fe5, majority 1.00 × 2, 0.99 × 3 and minority 0.99, 0.09, 0.08, 0.07, 0.03. Other sites are left out.", "The electrons with a U may settle in several states, and this is the lowest that a search found in this cell. The orbitals with a U have less symmetry than the starting structure, and the atoms were free to follow.", "The band gap runs from the top of the valence bands at the zone-boundary point k = (0.5, 0.5, 0) in the spin of the negative moments to the bottom of the conduction bands at Γ in the other. The least direct gap within one spin lies at the zone-boundary point k = (0.5, 0.5, 0.5). Here k is in the reciprocal axes of the conventional cell."]}, "run_times": {"relaxation_and_ground_state": ["The learned potential PET-OMat, first guess at the structure, which DFT may not use (42 atoms): 9 s on 4 vCPUs (Intel Xeon).", "r²SCAN+U single point, 4 runs (42 atoms, 36 k-points, spin-polarised): 90 s to 10 min each on 16 vCPUs, summing to 19 min.", "r²SCAN+U search for the lowest filling of the orbitals (42 atoms, 9 k-points, spin-polarised, light settings): 20 min on 4 vCPUs (Intel Xeon).", "r²SCAN+U search for the lowest filling of the orbitals, 2 runs (42 atoms, 9 k-points, spin-polarised, light settings): 49 s to 11 min each on 16 vCPUs (Intel Xeon).", "r²SCAN+U single point, 63 runs: from 9 s (42 atoms, 16 k-points, spin-polarised, light settings) to 5.7 min (42 atoms, 36 k-points, spin-polarised) on 16 vCPUs, summing to 50 min.", "r²SCAN+U relaxation, 8 runs (spin-polarised): from 65 s (42 atoms, 24 k-points, 4 steps) to 7.2 min (84 atoms, 56 k-points, 2 steps) on 16 vCPUs, summing to 30 min.", "r²SCAN+U single point with band energies, 3 runs (42 atoms, 112 k-points, spin-polarised): from 1.9 min (bands at 37 k-points) to 3.4 min (bands at 102 k-points) on 16 vCPUs (Intel Xeon), summing to 7.8 min.", "Together these used 33 vCPU-hours."]}}